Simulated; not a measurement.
{"defect": "Al in place of Si", "place": "5.9 Å into the amorphous SiO₂ from interface 1, the metal face, (0001), of Al₀.₂₅Ga₀.₇₅N under SiO₂", "stack": "SiO₂ on the polar faces of Al₀.₂₅Ga₀.₇₅N", "series": ["Al on the Si site of amorphous SiO₂ in a stack of SiO₂ on the polar faces of Al₀.₂₅Ga₀.₇₅N, by its depth at interface 1, the metal face, (0001), of Al₀.₂₅Ga₀.₇₅N under SiO₂"], "model": "The clean cell has 266 atoms and is 11.5 × 11.5 Å in the plane. It repeats 12 Å of Al₀.₂₅Ga₀.₇₅N and 13 Å of amorphous SiO₂, with no vacuum. In the plane the Al₀.₂₅Ga₀.₇₅N has r²SCAN's lattice constant of GaN (a = 3.184 Å). About a quarter of each plane's cations are Al, at random, but its band edges are an ordered alloy's. The film is one small, fully bonded network of about 2.3 g/cm³, which stands in for the glass. Interface 1 has nine Ga–O and three Al–O bonds to the film. Interface 2 has seven N–Si and four N–Ga bonds to the film, with four Ga atoms in the film beside it. Both faces' bonding was chosen by counting electrons, to fill every bond and to offset the crystal's polarisation. The cell has one threefold Al atom and three threefold O atoms. The cell began with the bonds of a model of SiO₂ on the polar faces of GaN. That is one of 48 networks that were annealed by switching bonds under a model of springs, with six H atoms on chosen sorts of site. The learned potential PET-MAD relaxed the lowest, and r²SCAN chose among eight for a low energy, a clean gap, a small field in the channel and a usual density. The cell was aged until 47 anneals and pushes with PET-MAD proposed nothing that r²SCAN put 0.01 eV lower. r²SCAN then relaxed its atoms and its period. A real interface has many local structures, and this is only one.", "method": "Plane-wave PAW DFT in our DFT code, with waves that fade out about a cutoff of 510 eV and end at 561, the one k-point (¼, ¼, ¼) and 0.01 eV of Gaussian smearing. The meta-GGA r²SCAN and the screened hybrid HSE06 each relaxed all the atoms, at a fixed lattice. The learned potential PET-MAD, which knows no charge, relaxed 48 starts near this site and proposed 10 forms. Rough neutral single points, and then the relaxed states' orbitals, suggested which charges could be stable with the Fermi level between about -1.0 and 5.3 eV on HSE06's scale below. No charge past ±4 was tried, nor past ±2 in a cell that differs from the clean one only by an O atom or an added H. r²SCAN relaxed the likeliest forms, and some that were built by rule, with the charge +3, +2, +1, 0 or −1. In each charge that it held, it also relaxed any new form among the lowest two that another learned potential found from those forms and 32 or more distortions. That search had two rounds, whose starts and forms are counted together, repeats included. The second had more and other distortions, and handed up to twice as many forms to r²SCAN. HSE06 relaxed the lowest of them and further starts, with the charge +1, 0 or −1. Each charge's lowest state was then solved again, in every functional, with a free spin and a search for lower electronic states. A charge counts only if it stays at the defect. Its periodic images are removed by this study's own solution of Komsa and Pasquarello's model, with a Gaussian charge and a fitted dipole between layers of calculated permittivity, lined up at the far atoms. As a check, HSE06 relaxed each state again in a cell of twice the area, without that search. A layer's band edges are calculated apart, in the same functional on a k-mesh, and lined up by the potential at its inner atoms. They are the bulk material's, and lack a thin layer's confinement, though a monolayer's are those of the lone sheet. A crystal's have r²SCAN's shift from spin–orbit coupling, which nothing else has, and a glass's lie in the tails of its bands. No energy has vibrations or temperature.", "known_errors": "Against 10 measured levels of dangling bonds at Si and SiC under SiO₂, HSE06 was 0.58 eV off on average (28% of the gap). That failed our check, as it did no better between like cases than predicting no change. On Si its +1/0 levels were on average 0.31 eV too low (28%), and its 0/−1 levels 0.13 eV too high (12%). On SiC those of a C adatom over a second-layer C, which may not be the measured centre, were 2.01 eV too high (62%). On the hollow site, which was tried afterwards, its +1/0 level was 0.43 eV too low (13%), and its 0/−1 level 0.92 eV too high (28%). Against 46 measured levels of main-group defects in bulk crystals, placed in the middle of such stacks' channels, HSE06 gave a value for 43, and was 0.13 eV off on average (7% of the gap). That missed our marks, but beat predicting no change between like cases. Against 24 measured levels of transition metals placed likewise, HSE06 was 0.18 eV off on average (13% of the gap). That passed our check. Against 9 measured levels in insulators, which are less surely assigned, HSE06 gave a value for 7, and was 0.54 eV off on average (8% of the insulator's calculated gap), mostly too low. That missed our marks, but beat predicting no change between like cases. Against 36 measured valence offsets at insulators, HSE06 was 0.73 eV off on average (36% of their size), mostly too low. That missed our marks, but beat predicting no change between like cases. HSE06's isotropic hyperfine couplings were a median of 22% from 9 measured ones. That missed our marks, but beat predicting no change between like cases. This stack's HSE06 barrier for holes from Al₀.₂₅Ga₀.₇₅N into amorphous SiO₂, at its (0001) face, is 2.27 eV (70%) under one laboratory's measurement. A 4×4 k-mesh moved r²SCAN's formation energies of seven defects by up to 0.03 eV (about 1%) in a stack on Si that is 12 Å wide, and a Si vacancy's by 0.18 eV (about 5%) in one of 11 Å. The search for forms had one round unless the method says two, and it can miss a lower one, above all in a glass. After one round, a harder search put some charge over 0.1 eV lower in r²SCAN in 18 of 70 random defects, by 0.55 eV on average (19% of those formation energies) and up to 1.3. After two, a third round did so in 8 of 50 others, by 0.47 eV on average (23% of those formation energies) and up to 1.0. A state with fewer than two unpaired electrons had our DFT code's light search for lower electronic states, and its standard one lowered none of 180 such states. In 139 defects, VASP's r²SCAN levels on the same structures differed by 0.02 eV on average (0.8% of the first layer's HSE06 gap).", "notes": ["In HSE06's charge +1 the stack's own anions have bonded to each other (O214–O242), which takes two holes. A level that makes such a bond may be the stack's own, and the search reaches it beside only some defects.", "The defect may have further levels in its own layer's wider gap, since a charge whose orbital lies in the bands of Al₀.₂₅Ga₀.₇₅N can't be kept on it here."], "conventions": "Edges, levels and orbitals count from each functional's own valence edge of Al₀.₂₅Ga₀.₇₅N, where that layer comes nearest to the defect. A formation energy has the Fermi level there, and exchanges atoms with fcc Al and Si. A solid element has its r²SCAN structure, a dense k-mesh, and no spin unless it's Cr, Mn, Fe, Co or Ni. A hybrid's energy for a metal is a doubtful zero, as the program often warned there of an unstable state, and its search lowered Co and Ni by 0.1 to 0.3 eV an atom. Atoms keep their numbers in the clean stack. The near atoms' places count from the defect's centre, with z across the layers. Each is at its periodic image nearest that, so a bond may cross the cell's edge. An IAO charge is an atom's charge in our DFT code's intrinsic atomic orbitals. A distortion includes any shift of whole layers against each other, which so small a cell can exaggerate.", "the_site_in_the_clean_stack_in_HSE06": {"atoms": [{"atom": "Si195", "bonds_angstrom": ["O 1.603", "O 1.628", "O 1.630", "O 1.635"], "bond_angles_degrees": [106.8, 107.1, 107.8, 108.3, 111.4, 115.6], "iao_charge": 1.85}]}, "band_edges_eV": {"HSE06": {"Al₀.₂₅Ga₀.₇₅N": {"valence": 0.0, "conduction": 3.72}, "amorphous SiO₂": {"valence": -1.03, "conduction": 6.45}}, "HISS": {"Al₀.₂₅Ga₀.₇₅N": {"valence": 0.0, "conduction": 4.6}, "amorphous SiO₂": {"valence": -1.26, "conduction": 7.28}}, "TASK": {"Al₀.₂₅Ga₀.₇₅N": {"valence": 0.0, "conduction": 3.68}, "amorphous SiO₂": {"valence": -0.91, "conduction": 7.58}}, "r²SCAN": {"Al₀.₂₅Ga₀.₇₅N": {"valence": 0.0, "conduction": 2.9}, "amorphous SiO₂": {"valence": -0.74, "conduction": 5.62}}, "G₀W₀ from HSE06, in the bulk crystal, on HSE06's scale, with no like correction to the defect's levels": {"known_error": "G₀W₀'s edges aren't shown to be better than the hybrids'. It has no vertex terms or vibrations, its gap of Si is 1.41 eV, or 26% over the 1.12 measured at room temperature, and a start from r²SCAN made seven crystals' gaps 6 to 15% narrower.", "Al₀.₂₅Ga₀.₇₅N": {"valence": -0.83, "conduction": 3.65}}}, "lowest held charges as the Fermi level rises through the gap of Al₀.₂₅Ga₀.₇₅N": {"HSE06": ["+1", "0", "−1"], "HISS": ["+1", "0", "−1"], "TASK": ["−1"], "r²SCAN": ["0", "−1"]}, "charge_transition_levels": [{"charges": "+1/0", "eV": {"HSE06": 0.11, "HISS": 0.58, "TASK": -1.08}, "against Al₀.₂₅Ga₀.₇₅N": {"in the gap": ["HSE06", "HISS"], "under the valence edge": ["TASK"]}, "in_HSE06": {"both_charges_can_be_the_lowest": true, "that without the shift of the whole Al₀.₂₅Ga₀.₇₅N against the rest": 5.1, "note": "The two charges differ in their bonds, so the distortion and any relaxation energy include that rebonding, which may have a barrier.", "from the edges of Al₀.₂₅Ga₀.₇₅N, eV": {"over_valence": 0.11, "under_conduction": 3.61}, "from the edges of amorphous SiO₂, eV": {"over_valence": 1.13, "under_conduction": 6.34}, "eV in a cell of twice the area": 0.01}}, {"charges": "0/−1", "eV": {"HSE06": 0.64, "HISS": 0.96, "TASK": -0.07, "r²SCAN": 0.27}, "against Al₀.₂₅Ga₀.₇₅N": {"in the gap": ["HSE06", "HISS", "r²SCAN"], "under the valence edge": ["TASK"]}, "in_HSE06": {"both_charges_can_be_the_lowest": true, "mass_weighted_distortion_angstrom_root_u": 4.2, "from the edges of Al₀.₂₅Ga₀.₇₅N, eV": {"over_valence": 0.64, "under_conduction": 3.08}, "from the edges of amorphous SiO₂, eV": {"over_valence": 1.67, "under_conduction": 5.81}, "at the fixed atoms of charge 0": {"vertical_level_eV": 2.32, "relaxation_energy_eV": 1.68}, "at the fixed atoms of charge −1": {"vertical_level_eV": 0.0, "relaxation_energy_eV": 0.63}, "eV in a cell of twice the area": 0.65}}], "U = E(q+1) + E(q−1) − 2E(q), in eV, by q": {"0": {"HSE06": 0.53, "HISS": 0.38, "TASK": 1.01}}, "charge_states": [{"charge": "+1", "formation_energy_eV": {"HSE06": 2.63, "HISS": 2.35}, "in_HSE06": {"net_spin_moment_mu_B": 0, "atoms": [{"atom": "Al267", "bonds_angstrom": {"O230": 1.67, "O256": 1.693, "O220": 1.735, "O214": 2.206}, "bond_angles_degrees": [83.5, 99.2, 110.9, 112.8, 114.4, 129.3], "iao_charge": 1.47}, {"atom": "Ga137", "bonds_angstrom": {"N124": 1.872, "N132": 1.898, "N121": 1.928}, "bond_angles_degrees": [109.8, 113.3, 121.6], "iao_charge": 0.99, "iao_charge_in_the_clean_stack": 0.98}, {"atom": "O151", "bonds_angstrom": {"Si191": 1.607, "Ga140": 1.881}, "bond_angles_degrees": [131.7], "iao_charge": -0.85, "iao_charge_in_the_clean_stack": -0.82}], "new_bonds_angstrom": {"O214–O242": 1.45, "O214–Al267": 2.21, "O220–Al267": 1.73, "O230–Al267": 1.67, "O256–Al267": 1.69}, "broken_bonds_angstrom": {"Ga137–O151": 2.58}, "largest_move_of_a_host_atom_angstrom": {"within 5 Å": 1.04, "beyond": 0.36}, "included_correction_for_periodic_images_eV": 0.04, "near_atoms_angstrom": {"Al267": [0.13, 0.08, 0.08], "O230": [-0.5, -1.39, 0.57], "O256": [-0.61, 1.36, 0.91], "O220": [1.71, -0.02, -0.62], "O214": [-0.47, 0.61, -1.98], "Si189": [2.01, -0.22, -2.15], "O242": [0.69, 0.86, -2.81], "Si177": [-0.79, 2.93, 0.72], "Si194": [-0.73, -2.95, 0.72], "O262": [-2.83, 1.28, -1.06], "O239": [0.2, 3.3, -0.53], "Si180": [-1.96, 1.42, -2.41], "O228": [1.47, -1.61, -2.76], "O211": [-0.07, -3.64, -0.63], "O231": [-2.27, -3.27, 0.92], "O232": [-2.3, 3.41, 0.28], "O233": [-1.51, 2.98, -2.5], "Si191": [-3.9, -0.62, -3.57], "O151": [-4.01, -0.94, -5.14], "Ga140": [-3.39, -0.02, -6.66], "N121": [4.21, -2.75, -7.27], "N124": [-5.14, -0.4, -7.44], "Ga137": [-5.48, -2.15, -6.89], "N132": [-4.25, -3.56, -7.23]}}, "change of HSE06's formation energy in a cell of twice the area, eV": 0.08}, {"charge": "0", "formation_energy_eV": {"HSE06": 2.74, "HISS": 2.93, "r²SCAN": 2.41}, "in_HSE06": {"net_spin_moment_mu_B": 1, "atoms": [{"atom": "Al267", "bonds_angstrom": {"O230": 1.691, "O256": 1.726, "O220": 1.744, "O214": 1.901}, "bond_angles_degrees": [96.6, 102.4, 107.9, 108.3, 112.5, 126.7], "iao_charge": 1.43}, {"atom": "O214", "bonds_angstrom": {"Si180": 1.667, "Al267": 1.901}, "bond_angles_degrees": [135.7], "iao_charge": -0.57, "iao_charge_in_the_clean_stack": -0.92}], "new_bonds_angstrom": {"O214–Al267": 1.9, "O220–Al267": 1.74, "O230–Al267": 1.69, "O256–Al267": 1.73}, "largest_move_of_a_host_atom_angstrom": {"within 5 Å": 0.38, "beyond": 0.17}, "hirshfeld_spins": {"O214": 0.61, "O242": 0.25}, "hyperfine_couplings_MHz": [{"atom": "O214", "isotope": "O-17", "isotropic": -81.8, "principal_values": [-294.8, 24.6, 25.0]}, {"atom": "O242", "isotope": "O-17", "isotropic": -98.6, "principal_values": [-189.7, -53.2, -52.8]}, {"atom": "Si180", "isotope": "Si-29", "isotropic": 24.6, "principal_values": [22.9, 25.2, 25.7]}, {"atom": "O262", "isotope": "O-17", "isotropic": -10.1, "principal_values": [-21.0, -4.8, -4.6]}], "localised_orbitals": [{"eV": 1.44, "spin": "down", "filling": 0.0, "share_on_the_near_atoms": 0.92, "largest_shares": {"O214": 0.58, "O242": 0.24}}], "included_correction_for_periodic_images_eV": 0.0, "near_atoms_angstrom": {"Al267": [0.0, 0.0, 0.0], "O230": [-0.47, -1.49, 0.66], "O256": [-0.72, 1.25, 0.95], "O220": [1.63, -0.03, -0.62], "O214": [-0.87, 0.21, -1.68], "Si189": [1.92, -0.15, -2.18], "Si177": [-0.84, 2.82, 0.73], "O242": [0.85, 0.88, -2.92], "O239": [0.19, 3.16, -0.49], "Si194": [-0.75, -3.03, 0.75], "Si180": [-2.07, 1.2, -2.28], "O228": [1.47, -1.62, -2.76], "O262": [-3.16, 1.25, -1.09], "O211": [-0.13, -3.77, -0.59], "O233": [-1.51, 2.72, -2.43], "O232": [-2.34, 3.34, 0.25], "O231": [-2.3, -3.31, 0.95]}}, "change of HSE06's formation energy in a cell of twice the area, eV": -0.02}, {"charge": "−1", "formation_energy_eV": {"HSE06": 3.38, "HISS": 3.89, "r²SCAN": 2.68}, "in_HSE06": {"net_spin_moment_mu_B": 0, "atoms": [{"atom": "Al267", "bonds_angstrom": {"O230": 1.717, "O214": 1.759, "O256": 1.761, "O220": 1.77}, "bond_angles_degrees": [103.7, 105.8, 106.4, 108.5, 112.2, 120.3], "iao_charge": 1.41}], "new_bonds_angstrom": {"O214–Al267": 1.76, "O220–Al267": 1.77, "O230–Al267": 1.72, "O256–Al267": 1.76}, "largest_move_of_a_host_atom_angstrom": {"within 5 Å": 0.21, "beyond": 0.14}, "included_correction_for_periodic_images_eV": 0.19, "near_atoms_angstrom": {"Al267": [-0.1, -0.1, -0.06], "O220": [1.56, 0.0, -0.65], "O256": [-0.74, 1.16, 0.99], "O230": [-0.29, -1.58, 0.79], "O214": [-1.07, -0.05, -1.52], "Si189": [1.9, -0.12, -2.2], "Si177": [-0.84, 2.72, 0.74], "O239": [0.22, 3.08, -0.45], "Si180": [-2.07, 0.99, -2.16], "Si194": [-0.72, -3.08, 0.81], "O242": [1.0, 0.9, -3.06], "O228": [1.46, -1.62, -2.76], "O262": [-3.31, 1.24, -1.14], "O233": [-1.47, 2.53, -2.36], "O211": [-0.16, -3.87, -0.53], "O232": [-2.33, 3.28, 0.24], "O231": [-2.3, -3.26, 1.01]}}, "change of HSE06's formation energy in a cell of twice the area, eV": -0.01, "higher_forms_without_the_electronic_search": {"HSE06": [{"eV_higher": 0.12, "net_spin_moment_mu_B": 0, "new_bonds_angstrom": {"Ga140–O225": 1.81, "Si180–O256": 1.78, "O214–Al267": 1.78, "O220–Al267": 1.71, "O230–Al267": 1.69, "O256–Al267": 1.92}, "broken_bonds_angstrom": {"Ga140–O151": 3.42, "Si180–O225": 4.09}}], "r²SCAN": [{"eV_higher": 0.19, "net_spin_moment_mu_B": 0, "new_bonds_angstrom": {"Ga140–O225": 1.81, "Si180–O256": 1.79, "O214–Al267": 1.78, "O220–Al267": 1.72, "O230–Al267": 1.69, "O256–Al267": 1.92}, "broken_bonds_angstrom": {"Ga140–O151": 3.42, "Si180–O225": 4.05}}]}}], "to_add_to_HSE06's_formation_energies_eV": {"with Si from amorphous SiO₂ that is in equilibrium with the element O": -8.58}, "charges_tried_and_not_held": {"r²SCAN": {"+3": "a hole lay in the stack's own filled states, wholly or in part", "+2": "a hole lay in the stack's own filled states, wholly or in part", "+1": "a hole lay in the stack's own filled states, wholly or in part"}}, "agreement_of_the_functionals": {"formation_energies_of_one_sign": "3 of 3"}, "run_times": ["r²SCAN relaxation in our DFT code (266 atoms): 43 s on 16 vCPUs (AMD EPYC).", "search of the defect's forms with the learned potential PET-MAD, 2 runs (266 atoms): 209 to 257 s each on 16 vCPUs (AMD EPYC).", "r²SCAN single point with a search for lower states in our DFT code (266 atoms): 146 s on 16 vCPUs (AMD EPYC).", "r²SCAN rough single points on the proposed forms in our DFT code, 2 runs (266 atoms): 60 to 195 s each on 16 vCPUs (AMD EPYC 9755).", "r²SCAN relaxation in our DFT code, 18 runs (266 atoms): 14 to 43 s each on one H100.", "relaxations with a learned potential, and not DFT, 4 runs (266 atoms): 5 to 14 s each on one shared H100.", "r²SCAN single point with a search for lower states in our DFT code, 2 runs (266 atoms): 13 to 20 s each on one H100.", "HSE06 relaxation in our DFT code, 8 runs (266 to 532 atoms): 16 to 86 s each on one H100.", "HSE06 single point with a search for lower states in our DFT code (266 atoms): 35 s on one H200.", "HSE06 single point with a search for lower states in our DFT code, 5 runs (266 atoms): 38 to 128 s each on one H100.", "HISS single point with a search for lower states in our DFT code, 4 runs (266 atoms): 53 to 73 s each on one H100.", "TASK single point with a search for lower states in our DFT code, 3 runs (266 atoms): 13 to 17 s each on one H100.", "TASK single point with a search for lower states in our DFT code (266 atoms): 122 s on 16 vCPUs (AMD EPYC).", "HSE06 relaxation in our DFT code (532 atoms): 41 s on one H200."]}